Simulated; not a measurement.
{"fragment": "Co(CH2CHCH2)(CO)3", "formula": "CoC6H5O3", "face": "CoSi₂(111)", "about": "Part of a network of reactions for the thermal atomic layer deposition of CoSi2 on itself. The slab was cut from the crystal at rev-vdW-DF2's lattice (a = 5.349 Å), and is 10.7 Å thick, with its lowest 50% of atoms held and Si outermost. In rev-vdW-DF2 it had the lowest surface energy of 18 endings of 9 low-index faces that aren't polar, each in its smallest cell, at chemical potentials midway between those of the film's equilibria with its two neighbouring solids. In rev-vdW-DF2's tests of this slab with Cl, CO and an adatom, a finer k-mesh than the energies' moved an energy of adsorption by up to 0.02 eV (1.6%), a wider cell (where the site was the same) by 0.01 eV (1.2%), and more held layers by 0.09 eV (7.5%), where the percentages are of those energies' mean size.", "method": "Plane-wave PAW DFT. rev-vdW-DF2 made the structures and vibrations, from starts that learned potentials proposed, and r²SCAN+rVV10, optB88-vdW and RPBE are single points on those structures. optB88-vdW is close kin to rev-vdW-DF2, so their agreement shows little, and RPBE has no dispersion, so it binds large fragments too weakly. A star marks what is adsorbed. Each fragment is alone in its cell on a clean face, where a film that grows is crowded and rough. Energies are electronic, with no zero-point energy unless they say so. The slab is Co48Si96, with its lowest 72 atoms held, in a cell of 1.49 nm² by 30 Å, with a dipole correction. Its k-mesh is 2×2 shifted for structures and 3×3 shifted for energies, which are extrapolated from a Gaussian smearing of 0.2 eV. Each energy had a search for lower electronic states. rev-vdW-DF2's also tested for a magnet, and the other methods have spin only where it found one. Free molecules and solids were relaxed in rev-vdW-DF2 too, in cells and meshes of their own, and each method has one cutoff for them and the slab. Atoms count as bonded within 1.22 times the sum of their covalent radii plus 0.1 Å, and hollows of different stacking aren't told apart. Wavenumbers are with the slab held still, so by the reduced mass the stretch of a bond to one of its atoms is too low, by up to about half where that atom is much the lighter.", "search": "The learned potential PET-MAD relaxed 112 starts, which were made by bringing the free molecule down onto the face, so a form that lies behind a barrier isn't among them. It then tried 96 changes to the lowest. Another learned potential relaxed 144 more starts. DFT relaxed 4 of the proposed structures. Its metal stayed off the slab. ", "known_errors": ["Against 9 binding energies of H, O and small molecules on Ru, Rh and Ir, derived from measurements, the mean absolute error was 0.33 eV (29% of the mean size) in rev-vdW-DF2, 0.49 (43%) in r²SCAN+rVV10, 0.33 (29%) in optB88-vdW and 0.29 (25%) in RPBE. In rev-vdW-DF2, all of them were too strong. RPBE's error is mostly that of NH₃ and two alkanes, which it binds too weakly or not at all. In rev-vdW-DF2, 7 differences between them of over 0.2 eV (0.61 on average) were 25% off, and 100% had the right sign. So rev-vdW-DF2 missed our pass mark (0.2 eV and 25%, with differences under 50% off and 85% right in sign). Trends between faces are barely tested. No measured case had a halogen, a precursor or a large ligand, or was on Mo or a compound.", "In all 26 whole reactions that were checked against tabulated enthalpies (of metal halides, carbonyls and RuO₄), all four methods put the way from the gaseous precursor to the film too far uphill, by a mean 1.6 to 1.9 eV a molecule (47% to 57% of the mean size). Their spread doesn't show this error, and how it's shared among the steps is unknown.", "A random 75 early fragments were searched again, about three times as hard and from another seed. In rev-vdW-DF2 that found a state over 0.1 eV lower (3% of a mean formation energy) in 6 of them, by at most 0.8 eV. The larger ones among them had had about 50 to 65 starts on PET-MAD, where later ones have 112."], "adsorption_energy_eV": {"reaction": "Co(CH2CHCH2)(CO)3(g) → Co(CH2CHCH2)(CO)3*", "rev-vdW-DF2": -0.56, "r²SCAN+rVV10": -0.62, "optB88-vdW": -0.69, "RPBE": 0.29, "range": "0.98 eV, 181% of their mean size (0.13 eV without RPBE)", "signs": "differ, but only by RPBE's"}, "formation_energy_eV": {"reaction": "Co(solid) + 6 CH4(g) + 3 H2O(g) → Co(CH2CHCH2)(CO)3* + 12.5 H2(g)", "rev-vdW-DF2": 8.49, "r²SCAN+rVV10": 9.8, "optB88-vdW": 8.05, "RPBE": 9.91, "range": "1.86 eV, 21% of their mean size (1.75 eV without RPBE)", "signs": "agree"}, "desorption": {"about": "Whole, by detailed balance with an ideal gas, assuming that every collision sticks with no barrier, on 15 sites a nm². It may react sooner. The adsorbate's atoms vibrate harmonically on a rigid slab, with imaginary modes and those under 50 cm⁻¹ raised to that, which understates the entropy of what is loosely bound.", "°C": [200, 300, 400], "rev-vdW-DF2_zero_point_change_on_adsorbing_eV": 0.01, "free_energy_of_adsorption_at_10_Pa_eV": {"rev-vdW-DF2": [0.77, 1.03, 1.29], "r²SCAN+rVV10": [0.7, 0.96, 1.22], "optB88-vdW": [0.63, 0.9, 1.16]}, "log10_rate_constant_per_s": {"rev-vdW-DF2": [11.9, 12.8, 13.3], "r²SCAN+rVV10": [11.3, 12.2, 12.9], "optB88-vdW": [10.5, 11.6, 12.4], "range": [1.4, 1.2, 0.9]}, "unbound_at_this_structure_or_too_weakly_bound_for_a_rate_in": ["RPBE"]}, "in_rev-vdW-DF2": {"bonded": "no bond to the slab", "bonds_to_the_slab_Å": "none, and the nearest contact is 2.83 Å", "own_bonds_Å": {"Co1–C2": 2.11, "Co1–C5": 2.02, "C2–C5": 1.41, "Co1–C7": 2.11, "C5–C7": 1.41, "Co1–C10": 1.8, "C10–O11": 1.15, "Co1–C12": 1.77, "C12–O13": 1.15, "Co1–C14": 1.77, "C14–O15": 1.15}, "bader_charge_e": -0.01, "bader_charges_e": {"Co1": 0.66, "C2": -0.11, "C5": -0.08, "C7": -0.11, "C10": 0.94, "O11": -1.12, "C12": 0.93, "O13": -1.13, "C14": 0.93, "O15": -1.13}, "work_function_eV": {"clean": 5.15, "with_it": 4.99}, "largest_move_of_a_slab_atom_Å": 0.03, "wavenumbers_cm-1": "23 27 31 37 47 48 82 88 90 91 118 133 333 355 358 366 415 449 473 486 495 528 539 566 596 778 780 902 913 939 951 1012 1180 1212 1377 1463 1482 1980 1994 2037 3038 3040 3059 3124 3125", "poses_and_their_eV_above_it_on_the_structures_mesh": [["no bond to the slab", 0.0], ["no bond to the slab", 0.08]], "structure_Å": "Co1 0.00 0.00 3.79; C2 1.91 -0.90 3.72; H3 2.15 -1.19 4.74; H4 2.70 -0.39 3.17; C5 0.92 -1.61 3.00; H6 0.92 -1.61 1.90; C7 -0.20 -2.10 3.71; H8 -0.08 -2.46 4.74; H9 -1.04 -2.51 3.16; C10 -0.11 0.19 5.58; O11 -0.21 0.37 6.71; C12 0.67 1.54 3.23; O13 1.11 2.56 2.95; C14 -1.66 0.21 3.23; O15 -2.77 0.35 2.95"}, "run_times": ["a search for a fragment's poses with the learned potential PET-MAD (159 atoms): 2,189 s on 16 vCPUs (AMD EPYC).", "relaxations with a learned potential, and not DFT (159 atoms): 47 s on one shared H100.", "rev-vdW-DF2 relaxation of a slab, 6 runs (144 to 159 atoms): 66 to 779 s each on 16 vCPUs (AMD EPYC).", "rev-vdW-DF2 single point on a slab, with a search for lower electronic states, 3 runs (144 to 159 atoms): 41 to 1,016 s each on 16 vCPUs (AMD EPYC).", "r²SCAN+rVV10 single point on a slab, with a search for lower electronic states, 2 runs (144 to 159 atoms): 256 to 404 s each on 16 vCPUs (AMD EPYC).", "optB88-vdW single point on a slab, with a search for lower electronic states, 2 runs (144 to 159 atoms): 76 to 178 s each on 16 vCPUs (AMD EPYC).", "RPBE single point on a slab, with a search for lower electronic states, 2 runs (144 to 159 atoms): 65 to 130 s each on 16 vCPUs (AMD EPYC).", "rev-vdW-DF2 force constants of an adsorbate by finite differences in the DFT code, 3 runs (159 atoms): 998 to 1,428 s each on 16 vCPUs (AMD EPYC)."]}